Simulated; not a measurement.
{"formula": "ZnInGaO4", "space_group": "R3m", "property": "point defect", "of": {"defect": "Mn on Zn's site"}, "method": {"name": "r²SCAN supercell at one k-point, searched from several starting structures in PBEsol, relaxed in VASP, given its energies by single points in our DFT code, corrected for its size, and set against HSE06's band edges, with VASP's changes of energy in a larger supercell of 175 atoms", "program": "VASP 6.6.1 for the supercells' structures, with our DFT code for their energies, our DFT code for the band edges and the permittivity, and pydefect 0.10.1 for the correction", "known_error": "Twenty-nine levels of Ti to Cu, nearly all in tetrahedral semiconductors, were 0.2 eV from measured ones on average, but both in gaps of over 3.5 eV were 0.8 too high; formation energies were 0.5 eV off for Schottky and Frenkel pairs, nearly all in halides, and a like calculation of neutral oxygen vacancies was 0.8 eV off; those tests had no larger supercell. This method failed a later check on 3d metals on a host atom's site, though it would have passed without the cases in Ge. It missed 8 of 35 measured levels, and we allowed at most a fifth. With each missed one put at a band edge, it was off by 19% of the gap on average, and a guess of mid-gap by 23%. That leaves out 10 more, which it hadn't been run for. Of the 19 in hosts other than Ge it missed 1, and was off by 10%, against that guess's 24%. All those tests but the oxygen vacancies' had VASP's energies for the supercells, and not our DFT code's. The cells weren't relaxed again in our DFT code, which would usually change the energies only slightly. A capture's relaxation and emission peak are more sensitive to that."}, "notes": ["Charges from +3 to −1 were calculated, in a supercell of 63 atoms whose images lie 9.9 Å apart. There, at one mean-value k-point, away from Γ, VASP relaxed 30 defect structures with PBEsol, and then, with r²SCAN, the best at each charge that the defect held. A relaxation stops, often at its first step in the second functional, once it is predicted to gain under 4 meV more in the first or 8 meV in the second, and that gain is counted. One that runs out of steps may have up to 50 meV left. The size correction (after Kumagai and Oba) uses a static permittivity of 9.4 to 13.0 by axis.", "Where Mn has a partly filled d or f shell, its levels are less sure, since r²SCAN misplaces such a shell.", "The remaining notes are on the crystal's structure and ground state.", "The gap of an oxide of Zn, Cd, In or tetravalent Sn in r²SCAN is often half the real one."], "caution": "Some of these results are doubtful; see the notes after them.", "structure": {"cell": {"a": 3.311, "c": 25.764}, "sites": [["Zn", "3a", 0, 0, 0], ["In", "3a", 0, 0, 0.2157], ["Ga", "3a", 0, 0, 0.4316], ["O", "3a", 0, 0, 0.0977], ["O", "3a", 0, 0, 0.3553], ["O", "3a", 0, 0, 0.5074], ["O", "3a", 0, 0, 0.9235]], "relaxed_in": "r²SCAN", "starting_structure": "a calculated one from the Materials Project"}, "values": {"host_band_gap_eV": 3.01, "stable_charges": [3, 2, 1, 0], "transition_levels": [{"charges": "+3/+2", "above_valence_band_eV": 0.96, "below_conduction_band_eV": 2.04}, {"charges": "+2/+1", "above_valence_band_eV": 1.3, "below_conduction_band_eV": 1.71}, {"charges": "+1/0", "above_valence_band_eV": 2.58, "below_conduction_band_eV": 0.43}], "formation_energy_with_fermi_level_at_valence_band_top_eV": {"+3": -4.7, "+2": -3.74, "+1": -2.44, "0": 0.14}, "formation_energy_with_fermi_level_in_mid_gap_eV": -0.93, "growth_for_these_energies": {"favours_the_defect": "most", "chemical_potentials_from_elements_at_0_K_eV": {"Mn": -0.77, "Zn": -0.21}, "in_equilibrium_with": ["the phases into which the crystal would decompose, in its place", "solid In₂O₃ from the Materials Project", "solid ZnO from the Materials Project", "solid InO from Alexandria", "solid Mn₃O₄"]}, "unpaired_electrons": {"+3": 2, "+2": 3, "+1": 4, "0": 5}, "capture_of_a_carrier": {"charge_before": 2, "captures": "electron", "zero_phonon_line_eV": 1.71, "relaxation_energy_eV": 1.05, "mean_phonon_energy_meV": 67, "huang_rhys_factor": 15.6, "classical_barrier_to_nonradiative_capture_eV": 0.1, "emission_peak_if_radiative_eV": null, "emission_width_at_300_K_eV": null}}, "ground_state": {"method": "r²SCAN", "program": "our DFT code", "energy_above_hull_meV_per_atom": 22, "magnetic_order": "none"}, "notes_on_the_results": {"notes": ["Aligned by the mean electrostatic potential, HSE06's valence-band top lies 0.96 eV below r²SCAN's, and its conduction-band bottom 0.29 eV above r²SCAN's, whose gap is 1.76 eV with the supercell's settings. Unless it is said below, a deep level stays put while those edges move, so its depth changes by that edge's shift.", "The formation energies and levels are from single points in our DFT code with r²SCAN, at the same k-point, on the structures that VASP relaxed: the perfect cell's and the defect's at charges of +3, +2, +1 and 0. The elements' energies are our DFT code's too, as the chemical potentials are. The structures, the spins, the orbitals that decide which states count, the changes in the larger supercell and the relaxation that follows a capture are VASP's. So are r²SCAN's own gap and band edges above.", "With r²SCAN, VASP also relaxed the states that are stable or nearly so in a larger supercell, of 175 atoms whose images lie 12.8 Å apart, and corrected them likewise. That changed their energies by −0.17 eV at +3, −0.03 eV at +2, −0.01 eV at +1 and 0.00 eV at 0. The results include those changes, while the structures, the relaxation that follows a capture and any other state's energy are the first cell's. Counting from the valence-band top, the first cell alone gave (+3/+2) at 0.83 eV; (+2/+1) at 1.29 eV; (+1/0) at 2.56 eV. A still larger cell might move (+3/+2) by up to as much again, either way.", "At a charge of +3, with two unpaired electrons and 93% of the atoms' spin on one Mn, it has 4 O at 1.73 to 1.81 Å, where Zn had 4 O at 1.99 Å. At a charge of +2, with three unpaired electrons and 93% of the atoms' spin on one Mn, it has 5 O at 1.83 to 2.09 Å, where Zn had 4 O at 1.99 Å. At a charge of +1, with four unpaired electrons and 93% of the atoms' spin on one Mn, it has 5 O at 1.90 to 2.06 Å, where Zn had 4 O at 1.99 Å. At a charge of 0, with five unpaired electrons and 95% of the atoms' spin on one Mn, it has 5 O at 2.02 to 2.44 Å, where Zn had 5 O at 1.97 to 2.52 Å.", "These energies put the crystal 22 meV per atom above its competing phases of other formulas, which is within the functional's error, so it is taken as level with them, which narrows the chemical potentials' range or fixes them.", "At a charge of +2 the defect can capture an electron from the conduction-band bottom, which frees 1.71 eV. The atoms then move, by 1.9 amu^½ Å in mass-weighted distance, and give 1.05 eV to phonons, so the emission peaks at 0.66 eV. Of that relaxation, 0.29 eV is the correction for the cell's size, mostly for the ions' polarisation beyond it. The motion and its forces are only those within the cell. By the forces that set off that motion, the phonons' mean energy is 67 meV, and so the Huang–Rhys factor is 16. That makes the band 0.63 eV wide at half its height in the cold, and 0.67 eV at 300 K. The two states' parabolas cross 0.10 eV up, which is the classical barrier to capture without light. Any error in HSE06's gap passes into these energies. Stiff modes rule the phonons' mean energy, so the Huang–Rhys factor is a lower bound. This isn't the light of a transition within Mn's own d or f shells, which wasn't calculated. By these energies so much of what the capture frees goes to phonons that it would hardly give light, so its peak and width are only for information. In our tests in GaN, this method's emission peaks were 0.15 to 0.9 eV too low.", "O₂ is taken as no richer than at 1000 K and 1 bar, and all else is at 0 K. With the Fermi level less than 2.44 eV above the valence-band top its energy is below zero, so it would form until it had pushed the Fermi level back.", "The size correction reaches 1.9 eV in the first supercell, so the energy at a charge of +3 is less sure. Only the nearest neighbours are listed, so longer bonds may be left out. HSE06 often makes so wide a gap too narrow, by a few tenths of an eV or, in the widest, by over 2 eV, so levels may lie further from one edge or both than is given, and one just inside the true gap may be missed. The edges' error also passes into the formation energies of charged states, and of those with a shallow or localised carrier.", "The functionals r²SCAN, HSE06 and DD-RSH-CAM agree that this defect can turn positive (a donor level), and that it is stable at a charge of +3, +2, +1 and 0. A level counts here however deep it is, and needn't dope the crystal. Of the levels that can be compared, (+1/0) differs most: r²SCAN, HSE06 and DD-RSH-CAM put it 86%, 69% and 57% of the way up their gaps, and differ by 29% of the gap. These results aren't independent: each hybrid starts from r²SCAN's structures and spins and tries no other charge, and r²SCAN takes HSE06's band edges. The programs differ too, since r²SCAN's energies are our DFT code's and a hybrid's are VASP's, which can account for part of any disagreement. In r²SCAN, the two programs put this defect's levels up to 0.10 eV apart, or 3.5% of the gap."]}, "run_times": {"this_property": ["Our DFT code, r²SCAN single point, 6 runs: from 4 s (7 atoms, 121 k-points) to 39 s (63 atoms, 1 k-point, spin-polarised, charged cell) on 4 vCPUs, summing to 2.6 min.", "Our DFT code, HSE06 single point with band energies (7 atoms, 121 k-points, bands at 3 k-points): 31 s on 16 vCPUs (AMD EPYC).", "Our DFT code, r²SCAN single point with band energies (7 atoms, 432 k-points, bands at 4 k-points): 5 s on 4 vCPUs (AMD EPYC).", "Our DFT code, r²SCAN DFPT Γ-point phonons, permittivity and Born charges with their ground state (7 atoms, 256 k-points, further k-points of its own for the field's response): 15 s on 16 vCPUs (AMD EPYC).", "pydefect, finite-size charge corrections, 34 runs: 2 to 4 s each on 4 vCPUs, summing to 75 s.", "Its runs, timed or not, include those on the perfect crystal, and any on an element, but not those behind its hull of competing phases."]}}